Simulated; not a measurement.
{"formula": "Na2PO3F", "space_group": "P2_12_12_1", "property": "spin–orbit splittings at the band edges", "method": {"name": "r²SCAN with spin–orbit coupling", "program": "dft", "known_error": "In our tests on 11 semiconductors with no atom heavier than tellurium, r²SCAN's split-off energies were typically 5% under the measured ones (in Carrier and Wei, arXiv:cond-mat/0403409), while its gaps are usually too narrow, and its spin splittings have had only one test against measurement (Sakano et al., arXiv:1205.3005)."}, "notes": ["The bands, and so the gap, were made self-consistent with spin–orbit coupling, with no atom moved.", "The remaining notes are on the crystal's structure and ground state.", "The gap in r²SCAN is typically 20 to 30% too narrow, by our tests."], "structure": {"cell": {"a": 5.39, "b": 6.883, "c": 18.934}, "sites": [["Na", "4a", 0.2194, 0.0597, 0.3098], ["Na", "4a", 0.24, 0.7759, 0.1344], ["Na", "4a", 0.2306, 0.4129, 0.4628], ["Na", "4a", 0.2449, 0.2882, 0.1226], ["P", "4a", 0.198, 0.473, 0.7899], ["P", "4a", 0.2475, 0.0254, 0.968], ["O", "4a", 0.0079, 0.0378, 0.4367], ["O", "4a", 0.0251, 0.9567, 0.9262], ["O", "4a", 0.0789, 0.9475, 0.7014], ["O", "4a", 0.1882, 0.3794, 0.3392], ["O", "4a", 0.2135, 0.5214, 0.2144], ["O", "4a", 0.2252, -0.002, 0.0467], ["F", "4a", 0.1856, 0.7314, 0.3185], ["F", "4a", 0.2429, 0.2585, 0.9589]], "relaxed_in": "r²SCAN", "starting_structure": "a calculated one from the Materials Project"}, "values": {"r²SCAN_gap_without_the_coupling_eV": 5.45, "r²SCAN_gap_with_the_coupling_eV": 5.45, "valence_top_at": "Γ", "conduction_bottom_at": "Γ", "valence_spin_splitting_meV": 0, "valence_spin_splitting_coefficient_α_eV_Å": "under 0.05", "conduction_spin_splitting_meV": 0, "conduction_spin_splitting_coefficient_α_eV_Å": "under 0.05"}, "ground_state": {"method": "r²SCAN", "program": "dft", "energy_above_hull_meV_per_atom": 15, "magnetic_order": "none"}, "notes_on_the_results": {"notes": ["Without the coupling, neither edge is a threefold level that lies clear of the other bands, so no split-off energy is given.", "Spins at the valence edge: the band's two branches lie within 1 meV of each other. Near Γ they have no splitting that is linear in k, or one with a coefficient under 0.05 eV Å.", "Spins at the conduction edge: the band's two branches lie within 1 meV of each other. Near Γ they have no splitting that is linear in k, or one with a coefficient under 0.05 eV Å."]}, "run_times": {"this_property": ["r²SCAN+SOC single point with band energies (56 atoms, 16 k-points, with a search for the band edges over many further k-points): 5.1 min on 16 vCPUs (AMD EPYC)."]}}